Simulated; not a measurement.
{"formula": "SrScAs", "space_group": "P4/nmm", "property": "Bader charges", "method": {"name": "r²SCAN+rVV10, with Bader's analysis of the density", "program": "our DFT code", "known_error": "In our tests on over 100 crystals, our DFT code's and VASP's mean charges of an element differed by 0.01 e in the median, and by about 0.3 e at most, in perchlorates, where our DFT code's match a calculation with all the electrons."}, "notes": ["A Bader charge is not an oxidation state: in a salt it's usually smaller, and in an alloy it also counts how the atoms share the space.", "Our own script averages the atoms' charges, and gives any maximum of the density on a bond between two like atoms of a non-metal or metalloid to those atoms.", "Electrons between the atoms, as in an electride, count as an atom's unless the density has a maximum there.", "The remaining notes are on the crystal's structure and ground state.", "r²SCAN+rVV10 can give a metal moments that are too large, or that the real one lacks, and can choose the wrong order."], "structure": {"origin_choice": 2, "cell": {"a": 4.257, "c": 9.709}, "sites": [["Sr", "2c", 0.25, 0.25, 0.3183], ["Sc", "2a", 0.75, 0.25, 0], ["As", "2c", 0.25, 0.25, 0.8144]], "relaxed_in": "r²SCAN+rVV10", "starting_structure": "a calculated one from the Alexandria database"}, "values": {"mean_charges_e": {"Sr": 1.12, "Sc": 1.18, "As": -2.3}, "mean_basin_volumes_Å3": {"Sr": 30.7, "Sc": 14.2, "As": 43.1}}, "ground_state": {"method": "r²SCAN+rVV10", "program": "our DFT code", "energy_above_hull_meV_per_atom": 86, "magnetic_order": "ferromagnetic"}, "run_times": {"this_property": ["Our DFT code, r²SCAN+rVV10 single point with Bader charges (6 atoms, 512 k-points, spin-polarised): 6.6 min on 4 vCPUs (Intel Xeon)."]}}